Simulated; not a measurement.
{"subject": "Diffusion of one Pd adatom at a close-packed step of Rh(100)", "series": ["Adatoms at a close-packed step of Rh(100), in which the adatom changes", "Pd adatoms at a close-packed step of metals' fcc (100) faces, in which the substrate's metal changes"], "substrate": "The cell has Rh₈₀ and one adatom, in 10.69 × 12.25 Å at 84°, and is 23.4 Å high. It was cut from the fcc crystal (a = 3.780 Å in PBEsol), with close-packed rows along x, and its lowest 40 atoms are held. The slab is the vicinal (9 1 1) face, whose straight steps have no kinks and lie only four or five rows apart. The clean slab was relaxed in each semilocal method, also from one random shake, which found nothing lower by over 0.02 eV. No other reconstruction was tried, whatever the real face does.", "method": {"PBEsol": "Plane-wave PAW in the DFT code, with a cutoff of 420 eV (the middle of a smooth one), 3 × 3 k-points centred on Γ, Gaussian smearing of 0.15 eV extrapolated to zero, and a dipole correction. Sites and saddles were run without spin, unless a test of each found a lower magnetic state. Each site and saddle is converged to 0.03 eV/Å on DFT's own forces, and each saddle's DFT curvature along its path is negative or nearly zero, unless a doubt says otherwise. Forces had an SCF tolerance of 1e-6 eV an atom, which is looser than the default. Each energy had the default, and the program's search for lower electronic states. In a magnetic slab that search keeps the order of the slab's moments.", "r²SCAN+rVV10": "Converged in the same way at its own lattice constant (+0.2%), with a cutoff of 450 eV. Its points began at PBEsol's, and it had no search of its own for other sites or paths.", "RPBE": "Converged in the same way at its own lattice constant (+1.9%), with a cutoff of 420 eV. Its points began at PBEsol's, and it had no search of its own for other sites or paths.", "search": "The learned potential PET-MAD-S v1.6.0, corrected to this case's 26 PBEsol points, proposed the structures. From 23 unlike places it found 4 sites and traced 6 paths between sites, and 1 exchange with one surface atom, of which DFT followed the lowest if it came within about 0.6 eV of the hops. Every energy here is DFT's, but which sites a saddle joins, and the stability of each point in other directions, rest on that corrected potential.", "left_out": "The energies have no zero-point or thermal part, and no spin–orbit coupling. The cell is neutral, and the surface has no defects but those named."}, "known_errors": ["Against 5 measured barriers along steps, r²SCAN+rVV10's median error is 35% (0.27 eV), and against 10 measured Ehrlich–Schwoebel barriers it is 0.15 eV (120% of their mean size), with 0.68 eV the worst. PBEsol's are 39% and 136%, and RPBE's 30% and 98%. Always guessing the median measured value would err by 18% and 0.05 eV (44%), so both miss our marks. It was noticed afterwards that one measured descent probably counts from a trap at the step's brink. Counted so, r²SCAN+rVV10's median error falls to 0.10 eV (85%), which still misses. Real steps have kinks, at which descent can be easier. On flat faces, mostly of metals, r²SCAN+rVV10's barriers have a median error of 26% against 87 measurements, which misses our mark of 20%.", "Against 26 measured adsorption energies of metal atoms, nearly all on metals, r²SCAN+rVV10's median error is 26% (0.53 eV; always guessing the measured median gives 15%), and it binds too strongly in 21. That misses our mark of 10%.", "A harder search from other starts, begun on another potential, was made for 7 random cases of this sort (1 slower one had not ended, and may do worse). It changed none of 27 barriers by over 0.03 eV, and 1 more had a value in only one of the searches. Rearranged structures are only met by chance, and it met one over 0.1 eV below the usual search's lowest in none of those cases.", "In 4 random cases at steps, one more layer with a finer k-mesh and more vacuum changed barriers by a mean of 0.02 eV (4% of their mean size) and at most 0.05 eV, and adsorption energies by a mean of 0.01 eV (1% or less of their mean size) and at most 0.01 eV. It changed one case's Ehrlich–Schwoebel barriers by more, from +0.09 to -0.06 eV by a hop, and from -0.07 to -0.16 by exchange. Wider terraces weren't tried. "], "meanings": "An adsorption energy is from the clean slab and the free atom, and is negative where the atom binds. The terrace's hop runs along the step, between the first and second rows behind the edge's own. A barrier for descending counts from the lowest site at the brink, or from the terrace's if the brink has none. An Ehrlich–Schwoebel barrier is the descent's saddle less that of the terrace's hop. In an exchange the adatom takes the place of an atom of the edge, and pushes it out to the step's foot. Exchange on the terrace and along the foot isn't covered, though on some (100) faces it is the terrace's easier move.", "doubts": ["Some of these results are doubtful; see the notes after them."], "energies_eV": {"barrier for hopping on the terrace": {"PBEsol": 0.861, "r²SCAN+rVV10": 0.82, "RPBE": 0.692}, "barrier for hopping along the step's foot": {"PBEsol": 0.558, "r²SCAN+rVV10": 0.528, "RPBE": 0.438}, "barrier for descending by a hop": {"PBEsol": 1.154, "r²SCAN+rVV10": 1.143, "RPBE": 0.9}, "Ehrlich–Schwoebel barrier, by a hop": {"PBEsol": 0.313, "r²SCAN+rVV10": 0.372, "RPBE": 0.223}, "barrier for descending by exchange": {"PBEsol": 1.458, "r²SCAN+rVV10": 1.308, "RPBE": 1.263}, "Ehrlich–Schwoebel barrier, by exchange": {"PBEsol": 0.616, "r²SCAN+rVV10": 0.538, "RPBE": 0.585}, "energy at the step's foot, from the terrace": {"PBEsol": -0.383, "r²SCAN+rVV10": -0.343, "RPBE": -0.241}, "adsorption energy at the step's foot": {"PBEsol": -4.635, "r²SCAN+rVV10": -4.615, "RPBE": -3.36}}, "agreement_between_methods": ["The barrier for hopping along the step's foot spans 0.120 eV among these 3 methods, or 24% of their mean size.", "The adsorption energy at the step's foot spans 1.275 eV among these 3 methods, or 30% of their mean size.", "Of descent by a hop and descent by exchange, descent by a hop is lower in PBEsol, r²SCAN+rVV10 and RPBE.", "They agree on the sign of each energy that more than one of them gives."], "rates_per_second": {"about": "At 25, 100, 250 and 400 °C, for crossing one copy of that saddle from the site that its barrier counts from, by transition-state theory with no tunnelling or recrossing. Every method takes PBEsol's prefactors, which treat the adatom alone, on a held slab, as a quantum harmonic oscillator. The prefactors haven't been checked against measurements, and an error of 0.1 eV in a barrier changes a rate 49-fold at 25 °C and 5.6-fold at 400 °C.", "hopping on the terrace": {"prefactor": "3.0e12, 3.0e12, 3.0e12, 3.0e12 (from vibrations of 3.0, 3.1 and 4.8 THz at the site, and 3.0 and 5.0 THz across the saddle)", "PBEsol": "8.4e-3, 7.1e0, 1.5e4, 1.1e6", "r²SCAN+rVV10": "4.2e-2, 2.5e1, 3.8e4, 2.2e6", "RPBE": "6.0e0, 1.4e3, 6.5e5, 2.0e7", "fastest_over_slowest": "7.2e2, 1.9e2, 42, 18"}, "hopping along the step's foot": {"prefactor": "4.1e12, 4.0e12, 4.0e12, 4.0e12 (from vibrations of 3.0, 3.5 and 4.8 THz at the site, and 2.5 and 5.0 THz across the saddle)", "PBEsol": "1.5e3, 1.2e5, 1.7e7, 2.7e8", "r²SCAN+rVV10": "4.8e3, 3.0e5, 3.3e7, 4.5e8", "RPBE": "1.6e5, 4.9e6, 2.4e8, 2.1e9", "fastest_over_slowest": "1.1e2, 42, 14, 7.9"}, "descending by a hop": {"prefactor": "3.1e12, 3.1e12, 3.1e12, 3.1e12 (from vibrations of 3.0, 3.0 and 4.8 THz at the site, and 2.8 and 5.1 THz across the saddle)", "PBEsol": "9.8e-8, 8.1e-4, 2.4e1, 7.1e3", "r²SCAN+rVV10": "1.5e-7, 1.1e-3, 3.0e1, 8.6e3", "RPBE": "1.9e-3, 2.2e0, 6.7e3, 5.7e5", "fastest_over_slowest": "2.0e4, 2.7e3, 2.8e2, 80"}, "descending by exchange": {"prefactor": "3.0e12, 3.0e12, 3.0e12, 3.0e12 (assumed to be that for hopping on the terrace, so these rates may be tenfold off or more)", "PBEsol": "6.8e-13, 6.1e-8, 2.7e-2, 3.6e1", "r²SCAN+rVV10": "2.3e-10, 6.5e-6, 7.5e-1, 4.8e2", "RPBE": "1.3e-9, 2.6e-5, 2.0e0, 1.0e3", "fastest_over_slowest": "2.0e3, 4.3e2, 76, 29"}}, "sites_and_saddles_in_PBEsol": {"terrace site": {"nearest_neighbours_A": "4 Rh at 2.60", "distance_beyond_the_edge's_row_A": -3.95, "height_over_the_edge's_row_A": 1.84, "most_displaced_atom_of_the_slab": "Rh, by 0.04 Å", "adatom's_Bader_charge_e": -0.07, "adatom's_Hirshfeld_moment_muB": 0.0, "change_in_the_work_function_eV": -0.2, "atoms_around_the_adatom_A": "Pd 0.00 0.00 0.00; Rh 1.36 -1.08 -1.93; Rh -1.36 -1.08 -1.93; Rh -1.37 1.59 -1.54; Rh 1.37 1.59 -1.55; Rh 0.00 0.51 -3.54"}, "saddle on the terrace": {"energy_over_the_terrace_site_eV": 0.861, "nearest_neighbours_A": "1 Rh at 2.46, 1 Rh at 2.47", "distance_beyond_the_edge's_row_A": -3.96, "height_over_the_edge's_row_A": 2.07, "most_displaced_atom_of_the_slab": "Rh, by 0.08 Å", "adatom's_Bader_charge_e": -0.04, "adatom's_Hirshfeld_moment_muB": 0.0, "change_in_the_work_function_eV": -0.23, "adatom's_rough_share_of_the_motion_along_the_path": 0.97, "atoms_around_the_adatom_A": "Pd 0.00 0.00 0.00; Rh 0.00 -1.08 -2.21; Rh 0.00 1.69 -1.80; Rh -2.66 -1.01 -2.16; Rh 2.66 -1.01 -2.16; Rh -2.66 1.63 -1.78; Rh 2.66 1.63 -1.78; Rh 1.34 0.56 -3.79; Rh -1.34 0.56 -3.79"}, "site at the brink": {"energy_over_the_terrace_site_eV": 0.019, "nearest_neighbours_A": "2 Rh at 2.60, 2 Rh at 2.61", "distance_beyond_the_edge's_row_A": -1.29, "height_over_the_edge's_row_A": 1.81, "most_displaced_atom_of_the_slab": "Rh, by 0.04 Å", "adatom's_Bader_charge_e": -0.08, "adatom's_Hirshfeld_moment_muB": 0.0, "change_in_the_work_function_eV": -0.19, "atoms_around_the_adatom_A": "Pd 0.00 0.00 0.00; Rh 1.36 -1.07 -1.93; Rh -1.36 -1.07 -1.93; Rh -1.35 1.57 -1.58; Rh 1.35 1.57 -1.58; Rh 0.00 0.53 -3.55"}, "saddle of the descent by a hop": {"energy_over_the_terrace_site_eV": 1.174, "nearest_neighbours_A": "2 Rh at 2.47", "distance_beyond_the_edge's_row_A": 0.86, "height_over_the_edge's_row_A": 1.88, "most_displaced_atom_of_the_slab": "Rh, by 0.05 Å", "adatom's_Bader_charge_e": -0.04, "adatom's_Hirshfeld_moment_muB": 0.0, "change_in_the_work_function_eV": -0.24, "adatom's_rough_share_of_the_motion_along_the_path": 0.99, "atoms_around_the_adatom_A": "Pd 0.00 0.00 0.00; Rh 1.37 -0.53 -1.98; Rh -1.37 -0.53 -1.98; Rh 0.00 1.11 -3.45; Rh 1.34 -3.15 -2.36; Rh -1.35 -3.15 -2.36"}, "saddle of the descent by exchange": {"energy_over_the_terrace_site_eV": 1.477, "nearest_neighbours_A": "1 Rh at 2.45, 1 Rh at 2.49, 1 Rh at 2.54", "distance_beyond_the_edge's_row_A": -0.76, "height_over_the_edge's_row_A": 1.33, "most_displaced_atom_of_the_slab": "Rh, by 1.35 Å, with its neighbours 1 Rh at 2.42, 1 Pd at 2.49, 1 Rh at 2.49, 1 Rh at 2.72 Å", "adatom's_Bader_charge_e": -0.09, "adatom's_Hirshfeld_moment_muB": 0.0, "change_in_the_work_function_eV": -0.12, "adatom's_rough_share_of_the_motion_along_the_path": 0.46, "atoms_around_the_adatom_A": "Pd 0.00 0.00 0.00; Rh -0.72 -1.72 -1.58; Rh -0.86 2.22 -0.74; Rh 2.02 0.98 -1.19; Rh 1.96 -1.64 -1.53; Rh 0.62 -0.06 -3.13; Rh -3.27 1.02 -1.18; Rh -2.02 -0.06 -3.14; Rh 0.64 2.60 -2.69; Rh -3.37 -1.64 -1.56"}, "site at the step's foot": {"energy_over_the_terrace_site_eV": -0.383, "nearest_neighbours_A": "1 Rh at 2.59, 1 Rh at 2.60, 2 Rh at 2.65, 1 Rh at 2.69", "distance_beyond_the_edge's_row_A": 2.69, "height_over_the_edge's_row_A": 0.04, "most_displaced_atom_of_the_slab": "Rh, by 0.04 Å", "adatom's_Bader_charge_e": -0.07, "adatom's_Hirshfeld_moment_muB": 0.0, "change_in_the_work_function_eV": -0.08, "atoms_around_the_adatom_A": "Pd 0.00 0.00 0.00; Rh 1.37 -1.02 -1.96; Rh -1.37 -1.02 -1.96; Rh 1.35 1.63 -1.59; Rh -1.35 1.63 -1.59; Rh 0.00 -2.66 -0.45; Rh 0.00 0.59 -3.62; Rh 2.67 -2.65 -0.45; Rh -2.68 -2.66 -0.45"}, "saddle along the step's foot": {"energy_over_the_terrace_site_eV": 0.175, "nearest_neighbours_A": "1 Rh at 2.48, 1 Rh at 2.69, 1 Rh at 2.73, 1 Rh at 2.74", "distance_beyond_the_edge's_row_A": 2.42, "height_over_the_edge's_row_A": 0.38, "most_displaced_atom_of_the_slab": "Rh, by 0.15 Å", "adatom's_Bader_charge_e": -0.05, "adatom's_Hirshfeld_moment_muB": 0.0, "change_in_the_work_function_eV": -0.09, "adatom's_rough_share_of_the_motion_along_the_path": 0.97, "atoms_around_the_adatom_A": "Pd 0.00 0.00 0.00; Rh -0.02 -0.72 -2.37; Rh -0.02 1.92 -1.88; Rh 1.30 -2.28 -0.74; Rh -1.33 -2.28 -0.74; Rh 2.67 -0.67 -2.23; Rh -2.70 -0.67 -2.23; Rh 2.66 1.94 -1.90; Rh -2.69 1.94 -1.90"}}, "clean_surface": {"work_function_eV": {"PBEsol": 5.1, "r²SCAN+rVV10": 5.05, "RPBE": 4.79}, "largest_Hirshfeld_moment_of_an_atom_muB": {"PBEsol": 0.0, "r²SCAN+rVV10": 0.63, "RPBE": 0.0}}, "free_atom": {"moment_muB": {"PBEsol": 0.0, "r²SCAN+rVV10": 0.0, "RPBE": 0.0}}, "notes_on_the_results": {"doubts": ["For the terrace site, saddle on the terrace, site at the brink, saddle of the descent by a hop, saddle of the descent by exchange, site at the step's foot, saddle along the step's foot and clean slab, the program warned in r²SCAN+rVV10 that it couldn't confirm the electronic state as the lowest.", "The clean slab is magnetic in r²SCAN+rVV10 (up to 0.63 μB on an atom), but not in PBEsol and RPBE. That magnetism may be an error of the functional, which its values then carry."]}, "run_times": ["r²SCAN+rVV10 relaxation of a bulk metal in the DFT code (1 atoms): 9 s on 8 vCPUs (AMD EPYC).", "r²SCAN+rVV10 relaxation of a clean slab (80 atoms): 2,379 s on 16 vCPUs (AMD EPYC).", "PBEsol relaxation of a bulk metal in the DFT code (1 atoms): 8 s on 8 vCPUs (AMD EPYC).", "PBEsol relaxation of a clean slab, 2 runs (80 atoms): 96 to 329 s each on 16 vCPUs (AMD EPYC).", "search for sites and paths on the learned potential PET-MAD-S v1.6.0 (81 atoms): 295 s on 8 vCPUs (AMD EPYC).", "PBEsol single points that steer the search in the DFT code, 6 runs (81 atoms): 13 to 16 s each on one H100.", "search for sites and paths on the learned potential PET-MAD-S v1.6.0, corrected to the DFT points so far, 2 runs (81 atoms): 419 to 493 s each on 8 vCPUs (AMD EPYC).", "PBEsol points that settle a minimum, and its search for lower states, in the DFT code, 3 runs (81 atoms): 32 to 50 s each on one H100.", "PBEsol points that settle a saddle, and its search for lower states, in the DFT code, 4 runs (81 atoms): 36 to 38 s each on one H100.", "PBEsol single point of a clean slab, with the search for lower states, in the DFT code (80 atoms): 294 s on 16 vCPUs (AMD EPYC).", "PBEsol states of a free atom in the DFT code (1 atoms): 14 s on 8 vCPUs (AMD EPYC).", "PBEsol single points for the adatom's vibrations in the DFT code, 6 runs (81 atoms): 21 to 35 s each on one H100.", "r²SCAN+rVV10 single point of a clean slab, with the search for lower states, in the DFT code (80 atoms): 3,438 s on 16 vCPUs (AMD EPYC).", "r²SCAN+rVV10 states of a free atom in the DFT code (1 atoms): 108 s on 8 vCPUs (AMD EPYC).", "r²SCAN+rVV10 points that settle a minimum, and its search for lower states, in the DFT code, 3 runs (81 atoms): 135 to 164 s each on one H100.", "r²SCAN+rVV10 points that settle a saddle, and its search for lower states, in the DFT code, 4 runs (81 atoms): 93 to 173 s each on one H100.", "RPBE relaxation of a bulk metal in the DFT code (1 atoms): 8 s on 8 vCPUs (AMD EPYC).", "RPBE relaxation of a clean slab, 2 runs (80 atoms): 199 to 441 s each on 16 vCPUs (AMD EPYC).", "RPBE single point of a clean slab, with the search for lower states, in the DFT code (80 atoms): 369 s on 16 vCPUs (AMD EPYC).", "RPBE states of a free atom in the DFT code (1 atoms): 18 s on 8 vCPUs (AMD EPYC).", "RPBE points that settle a minimum, and its search for lower states, in the DFT code, 3 runs (81 atoms): 34 to 60 s each on one H100.", "RPBE points that settle a saddle, and its search for lower states, in the DFT code, 4 runs (81 atoms): 40 to 44 s each on one H100."]}